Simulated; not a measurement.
{"formula": "Co2Ni2Pt3", "space_group": "C2/m", "property": "magnetocrystalline anisotropy and orbital moments", "method": {"name": "r²SCAN with spin–orbit coupling, in the projected form, by second variation, summed by tetrahedra, without the spins' canting", "program": "dft", "known_error": "On 20 ferromagnetic metals in our tests, given their measured structures and orders, it had the measured easy direction for 16 and the anisotropy constant within a factor of two for 10, but another order can reverse its sign. r²SCAN has no unique form for spins that can tilt. On 60 random magnets with small cells, in the DFT code but with smearing, older PAW data and coarser k-meshes, the spin–orbit part in its multicollinear form, which we trust less, differed from the projected form's by a median of 21%, and had the other sign for 6."}, "notes": ["The anisotropy field is 2K/M, the magnetic hardness is √(K/μ₀M²), and the bound on the energy product is for a coercivity as large as that field.", "With so heavy an element, second variation can be a third off a self-consistent result.", "The anisotropy is for 0 K, and includes the dipolar energy. We haven't tested the orbital moments against measurements.", "An element's sites are numbered as they come in the structure.", "The remaining notes are on the crystal's structure and ground state.", "r²SCAN puts the magnetic metals Cr, Fe and Co too low in energy beside many of their compounds, so one that has been made can seem unstable, most of all where that element is among its competing phases.", "r²SCAN can give a metal moments that are too large, or that the real one lacks, and can choose the wrong order."], "values": {"anisotropy_constant_MJ_per_m3": 3.15, "anisotropy_energy_meV_per_magnetic_atom": 0.44, "easy_axis": "[0.11 0 1]", "hard_axis": "[1 0 −0.12]", "direction_is_clear_of_the_k_point_error": true, "anisotropy_field_T": 9.1, "magnetic_hardness_parameter": 2.29, "bound_on_the_energy_product_kJ_per_m3": 150, "spin_magnetisation_T": 0.87, "orbital_moments_μB": {"spins along [0.11 0 1]": {"Co": 0.077, "Ni": 0.035, "Pt1": 0.071, "Pt2": 0.088}, "spins along b": {"Co": 0.061, "Ni": 0.02, "Pt1": 0.07, "Pt2": 0.098}}}, "structure": {"cell": {"a": 9.136, "b": 2.749, "c": 7.159, "beta": 92.36}, "sites": [["Co", "4i", 0.1459, 0, 0.4626], ["Ni", "4i", 0.4589, 0, 0.3034], ["Pt", "2a", 0, 0, 0], ["Pt", "4i", 0.2676, 0, 0.8214]], "relaxed_in": "r²SCAN", "starting_structure": "a calculated one from the Alexandria database"}, "ground_state": {"method": "r²SCAN", "program": "dft", "energy_above_hull_meV_per_atom": 90, "magnetic_order": "ferromagnetic"}, "notes_on_the_results": {"notes": ["Spin–orbit coupling is added to the collinear state by second variation. In r²SCAN the spin moments within atomic spheres are Co 2.15, Ni 0.89, Pt1 0.28, Pt2 0.34 μB. The magnetic atoms are taken to be those of Co and Ni.", "The easiest direction is [0.11 0 1]. Spins along b cost 0.44 meV per magnetic atom more, and along [1 0 −0.12], the hardest, 0.61. The barrier between the first two is K = 3.15 MJ/m³, to within about 0.13 from the k-points and how they are summed.", "In meV per magnetic atom, the energy along b less that along [0.11 0 1] is made of +0.47 from spin–orbit coupling in second variation with smearing, −0.01 from removing the smearing and −0.03 from the dipolar fields between the atoms (without a sample's shape). Half the change in each element's spin–orbit energy is Co −0.08, Ni +0.15, Pt +0.34. That splits what two elements cause together equally between them, and would add up to the first part if second order were exact.", "Orbital moments are means over a site's atoms, projected on orthogonalised (Löwdin) atomic orbitals, in second variation, and positive where parallel to the atom's spin.", "The dipolar part is summed over the spin density of the run without spin–orbit coupling. It leaves out each atom's field on itself, taking an atom to be all the points that lie nearest to it. With touching spheres as the atoms, it would be −0.02 meV per magnetic atom, in place of −0.03.", "In its projected form, r²SCAN sees the spin density only along the direction that is being tested, so a tilt of the spins away from that direction has no exchange field. Symmetry lets the spins cant when they lie along some of these directions. The projected form leaves out the energy of that canting, which can exceed the whole anisotropy, and reverse its sign.", "The finest k-mesh has 12,960 points. The directions' energies are summed on it by tetrahedra, which have no smearing but converge more slowly with the k-mesh. The density, the spin and orbital moments and the elements' shares have a Gaussian smearing of 0.1 eV. The PAW data and the cutoff, of 627 eV, are the defaults of the DFT code."]}, "run_times": {"this_property": ["r²SCAN single point (7 atoms, 480 k-points, spin-polarised): 46 s on 4 vCPUs (Intel Xeon).", "NumPy and SciPy, dipolar sum over the spin density: 4 s on 4 vCPUs (Intel Xeon).", "r²SCAN single point with force-theorem magnetic anisotropy, continued from the converged state, 2 runs (7 atoms, 480 k-points, spin-polarised): 5.9 min (3,840-point k-mesh for the non-self-consistent bands) and 16 min (12,960-point k-mesh for the non-self-consistent bands) on 4 vCPUs (Intel Xeon).", "Together these used 91 vCPU-minutes."]}}